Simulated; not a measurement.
{"formula": "Zn2GaAl9", "space_group": "P4/mmm", "property": "Bader charges", "method": {"name": "r²SCAN, with Bader's analysis of the density", "program": "our DFT code", "known_error": "In our tests on over 100 crystals, our DFT code's and VASP's mean charges of an element differed by 0.01 e in the median, and by about 0.3 e at most, in perchlorates, where our DFT code's match a calculation with all the electrons."}, "notes": ["Sites are numbered by element in the order of the structure's list, and are given only where an element's atoms differ by 0.05 e or more.", "A Bader charge is not an oxidation state: in a salt it's usually smaller, and in an alloy it also counts how the atoms share the space.", "Our own script averages the atoms' charges, and gives any maximum of the density on a bond between two like atoms of a non-metal or metalloid to those atoms.", "Electrons between the atoms, as in an electride, count as an atom's unless the density has a maximum there."], "structure": {"cell": {"a": 3.986, "c": 11.911}, "sites": [["Zn", "2g", 0, 0, 0.3334], ["Ga", "1a", 0, 0, 0], ["Al", "1c", 0.5, 0.5, 0], ["Al", "2e", 0, 0.5, 0.5], ["Al", "2h", 0.5, 0.5, 0.3342], ["Al", "4i", 0, 0.5, 0.1693]], "relaxed_in": "r²SCAN", "starting_structure": "a calculated one from the Alexandria database"}, "values": {"mean_charges_e": {"Zn": -0.64, "Ga": -0.92, "Al": 0.24}, "charges_of_unlike_sites_e": {"Al1": 0.31, "Al2": 0.22, "Al3": 0.2, "Al4": 0.26}, "mean_basin_volumes_Å3": {"Zn": 17.4, "Ga": 20.1, "Al": 14.9}}, "ground_state": {"method": "r²SCAN", "program": "our DFT code", "energy_above_hull_meV_per_atom": 46, "magnetic_order": "none"}, "run_times": {"this_property": ["Our DFT code, r²SCAN single point with Bader charges (12 atoms, 486 k-points): 19 s on 4 vCPUs (AMD EPYC)."]}}